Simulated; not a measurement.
{"formula": "Cs3Tl2I2Br5", "space_group": "I4/mmm", "property": "plasma frequency and Fermi velocity", "method": {"name": "r²SCAN+rVV10", "program": "The DFT code and BoltzTraP2 26.3.1", "known_error": "In our tests on 28 metals, its plasma frequencies missed the measured ones by 13% in the median and were mostly too high, most of all in the magnets Fe and FeSn, at 1.7 and 2.6 times the measured."}, "notes": ["BoltzTraP2 interpolated the bands from 119 irreducible k-points. The sums over the Fermi surface are at 300 K, without spin–orbit coupling. The plasma frequency is Drude's, unscreened. All electrons are taken to have one mean free path λ, which isn't calculated. Correlations that make electrons heavier are left out."], "caution": "Some of these results are doubtful; see the notes after them.", "structure": {"cell": {"a": 5.738, "c": 30.126}, "sites": [["Cs", "2a", 0, 0, 0], ["Cs", "4e", 0, 0, 0.1736], ["Tl", "4e", 0, 0, 0.4031], ["I", "4e", 0, 0, 0.3004], ["Br", "2b", 0, 0, 0.5], ["Br", "8g", 0, 0.5, 0.092]], "relaxed_in": "r²SCAN+rVV10", "starting_structure": "a calculated one from the Alexandria database"}, "values": {"plasma_frequency_eV": 2.04, "rms_fermi_velocity_1e5_m_per_s": 5.48, "resistivity_times_mean_free_path_1e-16_ohm_m2": 68.4, "lowest_plasma_frequency_eV": 0.07, "highest_plasma_frequency_eV": 2.5, "resistivity_times_mean_free_path_along_best_axis_1e-16_ohm_m2": 45.6, "resistivity_times_mean_free_path_along_worst_axis_1e-16_ohm_m2": null}, "ground_state": {"method": "r²SCAN+rVV10", "program": "dft", "energy_above_hull_meV_per_atom": 27, "magnetic_order": "none"}, "notes_on_the_results": {"notes": ["The plasma frequency is 2.50 eV in the ab plane and 0.07 along c, with a root mean square of 2.04. On their own k-mesh, these sums have 0.22 states per eV and atom at the Fermi level.", "The resistivity times λ is 45.6 × 10⁻¹⁶ Ω m² in the ab plane and 52000 along c, with a harmonic mean of 68.4. A product of over 999 isn't given as a value, since it is only rough, and the k-mesh's noise can make it far too low.", "A plasma frequency under 0.2 eV may be mostly the k-mesh's noise.", "The remaining notes are on the crystal's structure and ground state.", "In our runs, under 1% of the halogen-rich crystals that began from a measured structure were metals without moments. So the real crystal may distort, split its valences or take moments, and have a gap, though HSE06 seldom opened one in such a metal's own structure."]}, "run_times": {"this_property": ["r²SCAN+rVV10 single point with band energies, 5 runs (12 atoms, 100 k-points): from 9 s (bands at 22 k-points) to 45 s (bands at 320 k-points) on 16 vCPUs (Intel Xeon), summing to 2.2 min.", "BoltzTraP2, band interpolation and Boltzmann transport, 3 runs (12 atoms, 2 bands): from 2 s (22 irreducible k-points) to 2 s (119 irreducible k-points) on 4 vCPUs (Intel Xeon), summing to 6 s.", "Together these used 36 vCPU-minutes."]}}